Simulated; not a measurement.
{"material": "amorphous Ga₁₇Se₈₃", "family": "infrared chalcogenide glasses", "design": {"base": "Se", "second": "Ga", "second_percent": 17, "third": null, "third_percent": 0, "fourth": null, "fourth_percent": 0}, "nominal_atomic_percent": {"Ga": 17.0, "Se": 83.0}, "method": "One cell of this glass, which learned potentials quenched from the melt and DFT then relaxed. One cell's values scatter about the glass's. The melts were cooled under a load, which was chosen to bring six trial glasses near their measured densities. So fast a quench leaves more disorder than a real glass has, and the composition may really crystallise or unmix. VASP then calculated the cells in r²SCAN+rVV10 at one k-point, without spin. A cell counts as relaxed if no force is over 0.15 eV/Å. A learned potential proposes how the ions follow a strain or a field, and directions in which it slides are pinned. That can leave one cell's modulus a fifth too high. The moduli are Voigt's averages, an upper bound. Neighbours are counted within 0.4 Å of the sum of their covalent radii but not across four-membered rings, and their means are over the atoms. The mean bond length averages each kind of bond's median. The formation energy is from the elements' crystals and molecules, whose runs had their own cutoff and k-meshes, with no correction. The electrons' responses are plain r²SCAN's. The spectrum is of independent electrons on a finer mesh, with the empty bands raised by HSE06's shift. Tauc's line is fitted where α is 100,000 to 400,000 per cm. The index is at 1550 nm, from that spectrum alone. The index leaves out the defects' absorption, below the Tauc gap or under 0.25 eV in r²SCAN. A nearly gapless cell's index can be a fifth from the others'.", "check_against_measurements": {"summary": "Against measurements on chalcogenide films and glasses, this method's mean error, and its root-mean-square error in a change, were: density 3% low and 4% (32 cases, and 1 with no value); Young's modulus 14% low and 20% (32 cases); index 7% high and 11% (18 cases); dielectric constant κ 4% high and 24% (8 cases, and 2 with no value); Tauc gap 22% low and 29% (27 cases). Over amorphous materials of all sorts, they were 1% high and 2% for 50 bond lengths, and 1% high and 13% for 53 coordination numbers. Between like materials the Tauc gap did no better than predicting no change. There were too few cases to judge dielectric constant κ. No formation energy or thermal conductivity was compared.", "properties": {"density": {"bar": "met", "least_change_taken_as_resolved": "10%"}, "Young's modulus": {"bar": "missed, with an error in a change of 20%, against a bar of 13% and 44% for predicting no change", "least_change_taken_as_resolved": "22%"}, "refractive index": {"bar": "missed, with an error in a change of 11%, against a bar of 3.5% and 22% for predicting no change", "least_change_taken_as_resolved": "13%"}, "mean bond length": {"bar": "missed, with an error in a change of 2.7% among films, against a bar of 2% and 22% for predicting no change", "least_change_taken_as_resolved": "4%"}, "mean coordination number": {"bar": "missed, with an error in a change of 13% (15% among films), against a bar of 10% and 69% for predicting no change", "least_change_taken_as_resolved": "17%"}}, "failed": {"Tauc gap, between like materials": "an error in a change of 29%, against a bar of 9% and 24% for predicting no change"}}, "atoms_in_the_cell": {"Ga": 16, "Se": 81}, "density_g_per_cm3": 4.505, "youngs_modulus_gpa": 17.465, "mean_coordination": 2.454, "mean_bond_length_angstrom": 2.394, "formation_energy_ev_per_atom": -0.169, "bulk_modulus_gpa": 13.59, "shear_modulus_gpa": 6.791, "failures": [], "structure_from_the_learned_potential": {"cubic_cell_side_angstrom": 14.056, "positions_angstrom": {"Ga": [[1.21, 9.635, 8.807], [9.575, 6.352, 3.525], [4.738, 9.772, 10.182], [3.234, 1.933, 6.042], [2.665, 1.537, 9.332], [1.317, 4.878, 9.947], [4.801, 12.963, 9.428], [4.618, 3.818, 11.959], [7.822, 8.661, 1.431], [5.879, 6.161, 3.994], [13.41, 3.29, 7.435], [7.848, 5.127, 6.961], [7.662, 5.199, 0.786], [1.951, 5.089, 6.028], [8.147, 3.151, 3.762], [8.105, 4.759, 11.117]], "Se": [[8.561, 0.197, 1.658], [3.835, 5.161, 13.802], [13.67, 4.807, 5.63], [3.189, 3.691, 4.499], [1.207, 1.585, 7.367], [7.717, 7.861, 3.776], [0.493, 7.429, 8.078], [9.555, 2.341, 1.985], [3.808, 7.072, 3.079], [5.72, 10.972, 12.235], [2.212, 10.631, 6.856], [6.524, 7.189, 0.121], [10.858, 11.74, 11.726], [2.639, 2.314, 1.723], [3.064, 6.977, 12.5], [2.964, 11.636, 13.738], [8.725, 12.228, 8.878], [12.085, 0.41, 12.701], [5.475, 10.946, 8.297], [11.718, 8.277, 10.221], [4.106, 13.312, 0.919], [2.554, 13.332, 10.002], [5.808, 0.346, 3.94], [3.945, 13.832, 5.228], [6.272, 7.926, 10.545], [11.636, 1.747, 4.763], [10.163, 8.829, 0.832], [7.309, 1.57, 5.345], [10.876, 9.724, 2.821], [12.696, 2.651, 12.839], [2.959, 5.144, 8.208], [8.972, 11.796, 13.069], [0.916, 6.361, 11.832], [7.344, 8.443, 8.479], [5.691, 5.8, 6.299], [10.355, 13.356, 10.058], [11.686, 7.738, 4.009], [8.072, 3.017, 8.125], [11.601, 1.729, 7.095], [9.513, 4.635, 5.188], [2.513, 9.593, 10.837], [7.959, 3.398, 13.175], [3.157, 1.017, 13.758], [2.444, 7.46, 4.981], [9.722, 12.964, 4.813], [13.213, 3.964, 9.67], [8.99, 9.724, 6.224], [6.072, 13.148, 11.524], [9.968, 5.314, 1.46], [4.639, 2.367, 8.078], [8.927, 6.731, 8.416], [13.044, 2.969, 1.105], [10.204, 12.838, 2.519], [1.171, 3.88, 0.884], [13.685, 9.568, 13.834], [13.379, 11.014, 9.4], [6.016, 0.436, 8.088], [3.722, 8.866, 6.507], [10.333, 10.835, 7.756], [2.415, 2.988, 11.236], [7.093, 10.944, 1.509], [13.13, 11.69, 0.711], [7.896, 11.592, 5.18], [9.125, 6.727, 12.179], [0.48, 8.463, 1.688], [0.793, 12.225, 4.449], [7.892, 9.944, 11.933], [11.359, 6.364, 11.55], [13.9, 1.815, 4.112], [12.914, 11.876, 5.765], [12.211, 7.588, 8.046], [3.533, 9.777, 1.136], [0.019, 13.216, 13.247], [0.064, 13.82, 2.917], [13.053, 6.785, 2.278], [6.302, 4.22, 2.585], [5.894, 2.159, 13.162], [5.043, 10.72, 2.633], [13.849, 12.656, 7.81], [5.884, 4.844, 10.223], [9.713, 3.701, 9.654]]}}, "structure_relaxed_by_dft": {"cubic_cell_side_angstrom": 14.043, "positions_angstrom": {"Ga": [[1.123, 9.697, 8.649], [9.62, 6.328, 3.678], [4.524, 9.495, 10.121], [3.266, 1.925, 5.904], [2.679, 1.467, 9.242], [1.304, 4.883, 9.886], [4.679, 12.764, 9.398], [4.754, 3.843, 11.763], [7.887, 8.726, 1.605], [5.914, 6.127, 3.965], [13.535, 3.281, 7.377], [7.817, 5.116, 6.988], [7.735, 5.277, 0.826], [1.983, 5.122, 5.951], [8.179, 3.126, 3.692], [8.397, 4.931, 11.066]], "Se": [[8.68, 0.101, 1.705], [4.033, 5.192, 13.599], [13.651, 4.805, 5.565], [3.115, 3.684, 4.379], [1.245, 1.544, 7.245], [7.74, 7.832, 3.911], [0.425, 7.459, 7.987], [9.659, 2.239, 2.014], [3.86, 7.029, 3.01], [5.656, 10.782, 12.187], [2.185, 10.607, 6.68], [6.582, 7.285, 0.272], [10.828, 11.696, 11.806], [2.655, 2.26, 1.452], [3.028, 7.007, 12.466], [2.908, 11.562, 13.834], [8.672, 12.211, 8.95], [11.959, 0.475, 12.843], [5.405, 10.721, 8.326], [11.786, 8.453, 10.234], [4.051, 13.28, 0.932], [2.431, 13.267, 9.895], [5.946, 0.247, 3.822], [3.925, 13.826, 4.948], [6.014, 7.582, 10.694], [11.927, 1.323, 4.745], [10.231, 8.939, 1.057], [7.117, 1.68, 5.273], [10.884, 9.735, 3.117], [12.724, 2.66, 12.76], [2.943, 5.102, 8.145], [8.913, 11.677, 13.12], [0.896, 6.276, 11.817], [7.308, 8.322, 8.699], [5.662, 5.738, 6.268], [10.257, 13.357, 10.215], [11.724, 7.697, 4.188], [7.7, 3.088, 8.446], [11.627, 1.73, 6.983], [9.495, 4.508, 5.287], [2.302, 9.655, 10.757], [8.075, 3.538, 13.093], [3.161, 0.896, 13.547], [2.41, 7.44, 4.862], [9.459, 12.904, 5.033], [13.192, 3.918, 9.583], [8.784, 9.598, 6.442], [5.874, 13.014, 11.532], [10.019, 5.308, 1.601], [4.692, 2.17, 7.957], [8.963, 6.698, 8.447], [13.113, 3.362, 0.945], [10.208, 12.728, 2.805], [1.333, 3.984, 0.629], [13.666, 9.614, 13.922], [13.247, 11.091, 9.271], [5.873, 0.11, 7.85], [3.68, 8.821, 6.438], [10.222, 10.752, 7.852], [2.542, 2.986, 11.098], [7.051, 10.992, 1.614], [13.074, 11.713, 0.897], [7.678, 11.507, 5.361], [9.293, 6.814, 12.256], [0.499, 8.513, 1.76], [0.828, 12.535, 4.418], [7.872, 9.976, 11.831], [11.578, 6.648, 11.714], [0.022, 2.133, 4.115], [12.868, 12.032, 5.64], [12.138, 7.684, 8.029], [3.539, 9.703, 1.274], [13.969, 13.252, 13.418], [0.149, 0.052, 2.844], [13.059, 6.825, 2.345], [6.334, 4.195, 2.524], [6.13, 2.176, 12.824], [5.002, 10.763, 2.734], [13.575, 12.825, 7.745], [6.128, 5.041, 9.987], [9.717, 3.537, 9.609]]}}, "run_times": ["melt and quench on a learned NEP in LAMMPS, and an anneal on PET-MAD-S 1.6, 6 runs (97 to 104 atoms): 668 to 908 s each on 4 vCPUs (AMD EPYC, Intel Xeon).", "r²SCAN+rVV10 relaxation in VASP, 6 runs (97 to 104 atoms): 667 to 1,477 s each on 16 vCPUs (AMD EPYC, Intel Xeon).", "a step, with no result, 4 runs: 65 to 118 s each on 16 vCPUs (AMD EPYC, Intel Xeon).", "r²SCAN+rVV10 elastic constants in VASP, 6 runs (97 to 104 atoms): 790 to 1,356 s each on 16 vCPUs (AMD EPYC, Intel Xeon).", "HSE06 levels in VASP, 4 runs (97 to 104 atoms): 353 to 1,090 s each on 16 vCPUs (AMD EPYC, Intel Xeon).", "r²SCAN optical spectrum in VASP, 4 runs (97 to 104 atoms): 524 to 682 s each on 16 vCPUs (AMD EPYC, Intel Xeon)."]}